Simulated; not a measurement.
{"formula": "AlZr6N4", "space_group": "Cmcm", "property": "optical response and colour of a metal", "method": {"name": "r²SCAN", "program": "dft", "known_error": "In our tests on 21 metals, its reflectance near 633 nm missed the measured one by 4 percentage points in the median, but by 19 to 28 in copper, TiN and AuAl₂, and in an earlier test by 38 in VN."}, "notes": ["The spectrum is that of independent particles, without local fields or spin–orbit coupling. The free electrons' damping isn't calculated, but taken as 0.1 eV. The transitions between bands are smeared by 0.1 eV, and their lifetimes, which would smooth peaks and dips, are left out.", "A reflectance is a flat surface's at normal incidence, and the colour is that of its mirror reflection in daylight. They and ε are means over polarisations. The film is free-standing and has that mean ε, and the sunlight is AM1.5G. The sphere is far smaller than the wavelength, and a value for a range is a mean over photon energy.", "The lowest plasmon is taken as the first energy at which ε₁ rises through zero with an ε₂ under 2, or under 5 if that zero is sharp. The strongest peak of energy loss can lie far higher. Over 8 eV ε₁ often grazes zero, so the plasmon can be many eV wide, and another zero could have counted. Its energy hasn't been tested against measurement."], "structure": {"cell": {"a": 3.317, "b": 11.029, "c": 17.318}, "sites": [["Al", "4c", 0, 0.1629, 0.25], ["Zr", "4a", 0, 0, 0], ["Zr", "4c", 0, 0.8595, 0.25], ["Zr", "8f", 0, 0.2761, 0.0826], ["Zr", "8f", 0, 0.4617, 0.6482], ["N", "8f", 0, 0.0922, 0.6182], ["N", "8f", 0, 0.3613, 0.5368]], "relaxed_in": "r²SCAN", "starting_structure": "a calculated one from the Alexandria database"}, "values": {"unscreened_plasma_energy_of_free_electrons_eV": 3.04, "least_unscreened_plasma_energy_over_polarisations_eV": 2.31, "polarisation_of_plasmon_and_onset": "along a", "lowest_plasmon_eV": 15.54, "interband_onset_eV": null, "reflectance_percent": {"450 nm": 50, "550 nm": 48, "633 nm": 56, "650 nm": 57}, "permittivity_at_633_nm": {"ε1": -4.1, "ε2": 17}, "interband_ε2": {"0.5 eV": 61, "0.75 eV": 46, "1 eV": 39, "1.25 eV": 30, "1.5 eV": 24, "2 eV": 16, "3 eV": 11, "5 eV": 7.4}, "plasmonic_quality_−ε1/ε2_at_633_nm": 0.24, "colour_CIELAB": {"L*": 76, "a*": 4, "b*": 1, "C*": 4}, "sunlight_absorbed_by_an_opaque_piece_percent": 43, "daylight_through_a_10_nm_film_percent": 30, "width_of_hyperbolic_range_eV": 0.0, "absorption_of_a_small_sphere_in_water_um2_per_um3": {"400 to 700 nm": 19, "700 to 1350 nm": 5.3}, "mean_interband_ε2_from_800_to_2500_nm": 38}, "ground_state": {"method": "r²SCAN", "program": "dft", "energy_above_hull_meV_per_atom": 51, "magnetic_order": "none"}, "notes_on_the_results": {"notes": ["The free electrons' plasma energy is 3.04 eV (3.9 along a, 2.3 along b and 2.6 along c). The plasmon is given for light polarised along a, where the crystal conducts best. That polarisation's ε₁ first rises through zero at 0.82 eV, but with an ε₂ of 32 that is too damped to count as a plasmon. The lowest zero that is sharp, or has little loss, is the plasmon at 15.54 eV.", "For light polarised along a, the ε₂ of the transitions between bands is already over 1 at 0.3 eV, the lowest energy that is looked at, so no onset is given. A clear window, in which it stays under 1 just above the plasmon, is looked for only where the plasmon lies under 5 eV.", "The absorption of a small sphere of it in water has no strong, clear peak between 0.5 and 5 eV, but rises to 49 μm² per μm³ by 5 eV. The sphere's plasmon needs ε₁ near −3.5 and a small ε₂.", "From 0.3 eV, the lowest energy that is looked at, to 1.10 eV, ε₁ is negative for one polarisation and positive for another, and that is the widest of several such stretches. But to count as hyperbolic it has to be larger in size than ε₂ in both, and no such range is 0.05 eV wide. Within that stretch it comes nearest at 0.52 eV, where ε is −44 + 50i along a, 23 + 66i along b and −31 + 79i along c."]}, "run_times": {"this_property": ["r²SCAN single point with independent-particle optics (22 atoms, 216 k-points, 157 empty bands): 1.8 h on 16 vCPUs (AMD EPYC)."]}}